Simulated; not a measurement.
{"formula": "SrAgAu2Zn", "space_group": "I-4m2", "property": "orbital make-up of the electronic states", "method": {"name": "r²SCAN, with Löwdin's projections of the states", "program": "our DFT code", "known_error": "In our tests on 61 crystals, our DFT code and VASP agreed within 0.05 eV on a centre and 1 point on a share nine times in ten, but another choice of orbitals often changes a share by 10 to 60% of itself, and typically moves a centre by 0.1 eV, or by 0.3 for an early metal's d and 0.7 for a metal's p."}, "notes": ["Our DFT code projects the states on free atoms' orbitals, made orthogonal by Löwdin's method, and our own script averages over energy, so counts and shares are approximate.", "A shell's centre is the mean energy of the middle 80% of its filled states, over all its element's atoms, and its marks are the means around their 10% and 90% points. Its count includes its share of the bonds, so a formally empty shell has one too.", "In our tests against measurement (in arXiv:1505.05245 and arXiv:2007.11150), r²SCAN put the d states of Zn and Cd 1.6 to 3.2 eV too high.", "Energies are from the Fermi level, and states are counted down to −12 eV, or −17 for Zn 3d. A shell may have gaps between its marks, so its centre is a mean and needn't be a level. Weight in a distant band can pull a mark far out, and the centre too.", "Densities of states are of both spins, and are converged to about 5%, except beside narrow peaks and in dips. Those at the Fermi level are averaged over about 0.1 eV, so beside a steep edge they take in its tail.", "The empty d shell of Sr is projected on for the shares, and not for the counts.", "The d shell of Sr is wide enough to take in part of the neighbours' states, so its weight at the Fermi level can be too high.", "These states are calculated without spin–orbit coupling, which would split Au 5d."], "caution": "Some of these results are doubtful; see the notes after them.", "structure": {"cell": {"a": 4.243, "c": 12.302}, "sites": [["Sr", "2a", 0, 0, 0], ["Ag", "2c", 0, 0.5, 0.25], ["Au", "4e", 0, 0, 0.3889], ["Zn", "2d", 0, 0.5, 0.75]], "relaxed_in": "r²SCAN", "starting_structure": "a calculated one from the Alexandria database"}, "values": {"filled_shells": {"Ag 4d": {"electrons_per_atom": 9.9, "centre_eV": -4.72, "lower_mark_eV": -5.9, "upper_mark_eV": -3.2}, "Au 5d": {"electrons_per_atom": 9.8, "centre_eV": -4.65, "lower_mark_eV": -5.9, "upper_mark_eV": -3.3}, "Zn 3d": {"electrons_per_atom": 10.0, "centre_eV": -7.44, "lower_mark_eV": -7.5, "upper_mark_eV": -6.9}}, "states_at_the_fermi_level_per_eV_per_atom": 0.38, "mean_states_per_eV_per_atom_in_ranges_from_the_fermi_level": {"−1.5 to 0 eV": 0.31, "−0.3 to 0 eV": 0.4, "0 to 0.3 eV": 0.35, "0 to 1.5 eV": 0.41}, "shares_at_the_fermi_level_percent": {"Sr 4d": 24, "Au 5d": 7, "Ag 4d": 2, "the rest": 66}, "states_at_the_fermi_level_per_eV_per_atom_of_its_element": {"Sr 4d": 0.47, "Ag 4d": 0.041, "Au 5d": 0.068, "Zn 3d": 0.005}}, "ground_state": {"method": "r²SCAN", "program": "our DFT code", "energy_above_hull_meV_per_atom": 57, "magnetic_order": "none"}, "notes_on_the_results": {"notes": ["Within 1.5 eV of the Fermi level the density of states, per eV and atom and averaged over about 0.1 eV, is highest (0.48) at the upper end of that range. Within 1.5 eV of the Fermi level it is lowest (0.17) at −0.95 eV.", "The rest of the states lies in shells that aren't named, such as most elements' outer s, or in no orbital, as between the atoms. At the Fermi level it is so large that the named shells are a poor description. Most metals' empty p shells aren't projected on, so their neighbours' counts and shares take in part of that weight."]}, "run_times": {"this_property": ["Our DFT code, r²SCAN single point with density of states, 2 runs (5 atoms, 9×9×9 k-mesh, 16×16×16 k-mesh for the density of states): 57 to 61 s each on 4 vCPUs (AMD EPYC).", "Of these, the runs added for the analysis of the shells (methods run: r²SCAN) used 3.8 vCPU-minutes.", "Of these, the runs added for the analysis of the Fermi level (methods run: r²SCAN) used 4.1 vCPU-minutes.", "A calculation may also rest on runs that weren't added for it."]}}